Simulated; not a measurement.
{"formula": "Ba8Rh3S", "space_group": "R-3m", "property": "magnetic ground state among collinear orders", "method": {"name": "r²SCAN+rVV10", "program": "dft", "known_error": "On metals with no moment on V to Ni or in an f shell in our tests, it told rightly whether a magnet has a net moment or is an antiferromagnet in 4 of 7, gave moments to 7 of 18 that have no magnetic order, and made weak magnets' moments several times too large. Its competing phases and elements may have used any of our builds. Put on one zero, their energies agreed within 0.13 meV per atom in nine of ten, but about one magnetic run in fifty ended in another state."}, "notes": ["The moments are spins alone, and a site's is that within a sphere whose radius is about 0.4 of its atom's shortest bond.", "A label such as Ba2 counts that element's sites, in the structure's order.", "r²SCAN+rVV10 can give a metal moments that are too large, or that the real one lacks, and can choose the wrong order."], "caution": "Some of these results are doubtful; see the notes after them.", "structure": {"cell": {"a": 9.02, "c": 21.919}, "sites": [["Ba", "6c", 0, 0, 0.2443], ["Ba", "18h", 0.1616, 0.8384, 0.0938], ["Rh", "9d", 0.5, 0, 0.5], ["S", "3b", 0, 0, 0.5]], "relaxed_in": "r²SCAN+rVV10", "starting_structure": "a calculated one from the Alexandria database"}, "values": {"magnetic_order": "ferromagnetic", "kind_of_order_is_decided_in_this_method": false, "net_moment_μB_per_formula_unit": 2.05, "magnetisation_T": 0.046, "site_moments_μB": {"Ba2": 0.03, "S": 0.04}, "spin_polarisation_at_fermi_level_percent": -8, "list_of_orders": [{"order": "parallel spins", "energy_meV_per_magnetic_atom": 0}, {"order": "no moments", "energy_meV_per_magnetic_atom": 42}]}, "ground_state": {"method": "r²SCAN+rVV10", "program": "dft", "energy_above_hull_meV_per_atom": 39}, "notes_on_the_results": {"notes": ["A rougher run with slight opposed spins ended close enough in energy to parallel spins that those may not be the lowest, so the kind of order isn't decided.", "By their coarse meshes of k-points, the list's energies can be several meV off.", "The polarisation is averaged over about 0.1 eV, and is negative since it favours the minority spin.", "This is the lowest state found from seven collinear starts. The list's distances and energies, per Rh, are from rougher runs with fewer k-points, on the structure relaxed from parallel spins. With the two compared states relaxed and with the full k-points, the best other state lies 37 meV per Rh higher. Most of the moment lies outside the spheres of the atoms that count as magnetic, so these energies aren't couplings between those atoms' spins. One rougher run, whose opposed spins are slight within the atomic spheres, ended 8.2 meV per Rh above parallel spins, and isn't counted among the other states. So parallel spins may lead by less or not at all."]}}